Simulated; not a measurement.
{"formula": "LaPt5", "space_group": "P6/mmm", "property": "Bader charges", "method": {"name": "r²SCAN, with Bader's analysis of the density", "program": "our DFT code", "known_error": "In our tests on over 100 crystals, our DFT code's and VASP's mean charges of an element differed by 0.01 e in the median, and by about 0.3 e at most, in perchlorates, where our DFT code's match a calculation with all the electrons."}, "notes": ["Sites are numbered by element in the order of the structure's list, and are given only where an element's atoms differ by 0.05 e or more.", "A Bader charge is not an oxidation state: in a salt it's usually smaller, and in an alloy it also counts how the atoms share the space.", "Our own script averages the atoms' charges, and gives any maximum of the density on a bond between two like atoms of a non-metal or metalloid to those atoms.", "Electrons between the atoms, as in an electride, count as an atom's unless the density has a maximum there.", "The values leave out spin–orbit coupling."], "values": {"mean_charges_e": {"La": 1.8, "Pt": -0.36}, "charges_of_unlike_sites_e": {"Pt1": -0.4, "Pt2": -0.33}, "mean_basin_volumes_Å3": {"La": 20.0, "Pt": 18.4}}, "structure": {"cell": {"a": 5.419, "c": 4.405}, "sites": [["La", "1a", 0, 0, 0], ["Pt", "2c", "1/3", "2/3", 0], ["Pt", "3g", 0.5, 0, 0.5]], "relaxed_in": "r²SCAN", "starting_structure": "a measured one from the Crystallography Open Database"}, "ground_state": {"method": "r²SCAN", "program": "our DFT code", "energy_above_hull_meV_per_atom": 0, "magnetic_order": "none"}, "run_times": {"this_property": ["Our DFT code, r²SCAN single point with Bader charges (6 atoms, 891 k-points): 9 s on 4 vCPUs (AMD EPYC)."]}}